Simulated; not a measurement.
{"formula": "AuOF", "space_group": "R-3", "property": "electric field gradients and quadrupole couplings", "method": {"name": "r²SCAN", "program": "dft", "known_error": "These runs use's own PAW data, which differ from the ground state's."}, "notes": ["The gradients are for atoms at rest. Vzz is the tensor's principal value of largest size. A coupling is the size of eQVzz/h, for the isotope's tabulated quadrupole moment Q (Stone, IAEA, INDC(NDS)-0833, 2021).", "Spin–orbit coupling is left out, which can move the gradients at and beside Au. In our tests it moved some heavy elements' by next to nothing, and Bi's in Bi₂Se₃ by over half.", "The remaining notes are on the crystal's structure and ground state.", "In our tests on compounds of Rh, Ir, Pd, Pt or Au with oxygen or a halogen, the gap in r²SCAN was typically 30 to 50% narrower than HSE06's, which may itself be too wide."], "structure": {"cell": {"a": 13.35, "c": 6.239}, "sites": [["Au", "18f", 0.0537, 0.4658, 0.1795], ["O", "18f", 0.0054, 0.5837, 0.1201], ["F", "18f", 0.0725, 0.2136, 0.7899]], "relaxed_in": "r²SCAN", "starting_structure": "a guess, made by putting other elements into another crystal's structure, and relaxing or resizing it with learned potentials"}, "values": {"sites": {"Au": {"Vzz_1e21_V_per_m2": 5.35, "asymmetry": 0.46, "Vzz_axis": "at 63° to its shortest bond (to F)", "isotope": "197Au", "quadrupole_coupling_size_MHz": 70.7, "highest_NQR_line_MHz": 36.6}, "O": {"Vzz_1e21_V_per_m2": -11.3, "asymmetry": 0.31, "isotope": "17O", "quadrupole_coupling_size_MHz": 7.01, "highest_NQR_line_MHz": 2.07}, "F": {"Vzz_1e21_V_per_m2": 23.9, "asymmetry": 0.04}}}, "ground_state": {"method": "r²SCAN", "program": "dft", "energy_above_hull_meV_per_atom": 0, "magnetic_order": "none"}, "notes_on_the_results": {"notes": ["By Löwdin's projections in the DFT code, Au's d orbitals hold 8.93 electrons, and dxy + dx²−y² − (dxz + dyz)/2 − dz² is +0.25, with z along the axis of Vzz. These counts move charge from anions to cations, so they compare only between sites with like neighbours, and to about 0.03 electron. A positive imbalance makes Vzz more positive, but uneven p orbitals, which aren't counted, often outweigh it.", "The gradient at Au is less sure than the known error says. Those of linear gold(I) were 11 to 38% too small, and those of square-planar gold(III) up to 1.9 mm/s off, most of all where the measured one is near zero."]}, "run_times": {"this_property": ["r²SCAN single point with electric field gradients (18 atoms, 135 k-points): 48 s on 4 vCPUs (Intel Xeon).", "r²SCAN single point (18 atoms, 135 k-points): 23 s on 4 vCPUs (AMD EPYC).", "Together these used 4.7 vCPU-minutes."]}}